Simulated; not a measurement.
{"formula": "U3Si2", "space_group": "P4/mbm", "property": "Bader charges", "method": {"name": "r²SCAN, with Bader's analysis of the density", "program": "our DFT code", "known_error": "In our tests on over 100 crystals, our DFT code's and VASP's mean charges of an element differed by 0.01 e in the median, and by about 0.3 e at most, in perchlorates, where our DFT code's match a calculation with all the electrons."}, "notes": ["Sites are numbered by element in the order of the structure's list, and are given only where an element's atoms differ by 0.05 e or more.", "A Bader charge is not an oxidation state: in a salt it's usually smaller, and in an alloy it also counts how the atoms share the space.", "Our own script averages the atoms' charges, and gives any maximum of the density on a bond between two like atoms of a non-metal or metalloid to those atoms.", "Electrons between the atoms, as in an electride, count as an atom's unless the density has a maximum there.", "The values leave out spin–orbit coupling.", "The remaining notes are on the crystal's structure and ground state.", "A partly filled 5f shell has several states in r²SCAN, and a calculation can end in one that is up to 0.1 eV per atom above the lowest, with another gap and another ranking of the magnetic orders. In our tests, r²SCAN's volumes for metals with moments on uranium ran from 4% too small to 7% too large.", "DFT can miss strong correlation in the 5f bands of uranium, so the real states at the Fermi level may be quite different.", "r²SCAN can give a metal moments that are too large, or that the real one lacks, and can choose the wrong order."], "caution": "The crystal's structure or ground state is in some doubt; see the notes after the results.", "values": {"mean_charges_e": {"U": 0.82, "Si": -1.22}, "charges_of_unlike_sites_e": {"U1": 0.6, "U2": 0.93}, "mean_basin_volumes_Å3": {"U": 23.2, "Si": 19.9}}, "structure": {"cell": {"a": 7.422, "c": 3.973}, "sites": [["U", "2a", 0, 0, 0], ["U", "4h", 0.1814, 0.6814, 0.5], ["Si", "4g", 0.3858, 0.8858, 0]], "relaxed_in": "r²SCAN", "starting_structure": "a calculated one from the Materials Project"}, "ground_state": {"method": "r²SCAN", "program": "our DFT code", "energy_above_hull_meV_per_atom": 96, "magnetic_order": "antiferromagnetic"}, "notes_on_the_results": {"notes": ["The remaining notes are on the crystal's structure and ground state.", "The ground state's moments on uranium are the spins alone, without the orbital moments that spin–orbit coupling brings. The real moments on uranium, and their order, may be quite different, and in many such metals they vanish.", "Against the structure on which the magnetic orders were first compared, the lowest one's relaxation strains the crystal by up to 2.1% and shifts atoms by up to 0.05 Å."]}, "run_times": {"this_property": ["Our DFT code, r²SCAN single point with Bader charges (20 atoms, 200 k-points, spin-polarised): 4.6 min on 16 vCPUs (Intel Xeon)."]}}